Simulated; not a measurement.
{"formula": "La2WO6", "space_group": "P2_12_12_1", "property": "surface energy and band edges", "of": {"face": "(0 1 0)", "terminations": ["half a plane of La2O4, with LaO at 0.33 Å, WO at 0.68 Å, O at 0.97 Å, O at 1.06 Å, 3 O at 1.53 Å, LaW at 1.78 Å, 2 O at 2.03 Å, LaW at 2.28 Å, 3 O at 2.52 Å, O at 2.99 Å, O at 3.08 Å, WO at 3.38 Å, LaO at 3.72 Å, La2O4 at 4.08 Å, La2O4 at 5.17 Å, LaO at 5.53 Å, WO at 5.87 Å, O at 6.16 Å, O at 6.26 Å, 3 O at 6.72 Å, LaW at 6.97 Å, 2 O at 7.22 Å, LaW at 7.47 Å, 3 O at 7.72 Å, O at 8.19 Å, O at 8.28 Å, WO at 8.57 Å, LaO at 8.92 Å, La2O4 at 9.28 Å and La2O4 at 10.36 Å beneath it as cut", "half a plane of La2O4, with La2O4 at 1.06 Å, LaO at 1.42 Å, WO at 1.76 Å, O at 2.06 Å, O at 2.15 Å, 3 O at 2.62 Å, LaW at 2.86 Å, 2 O at 3.11 Å, LaW at 3.37 Å, 3 O at 3.61 Å, O at 4.08 Å, O at 4.17 Å, WO at 4.46 Å, LaO at 4.81 Å, La2O4 at 5.17 Å, La2O4 at 6.26 Å and LaO at 6.62 Å beneath it as cut"]}, "method": {"name": "r²SCAN on a slab", "program": "dft"}, "notes": ["The cut leaves half of one plane on each side, and a face that ends in a whole plane can have very different values.", "The cut breaks 22.8 La–O (2.33 to 3.05 Å) and 1.0 W–O (2.00 Å) bonds per nm², for the two new faces together.", "The slab's two sides differ, so its energy and stress are their means, and any pair of numbers is in the order of the terminations.", "The slab is bare and stoichiometric. A learned potential (PET-OMat) chose its cut.", "The values leave out spin–orbit coupling.", "The remaining notes are on the crystal's structure and ground state.", "In a wide-gap oxide of Ti, V, Nb, Ta, Mo or W, the gap in r²SCAN is typically 0 to 15% below the measured edge of absorption, by our tests."], "caution": "Some of these results are doubtful; see the notes after them.", "structure": {"cell": {"a": 7.517, "b": 10.39, "c": 12.809}, "sites": [["La", "4a", 0.02, 0.2229, 0.4131], ["La", "4a", 0.0676, 0.0844, 0.9154], ["La", "4a", 0.2367, 0.0476, 0.1739], ["La", "4a", 0.2387, 0.5544, 0.3657], ["W", "4a", 0.0353, 0.3778, 0.1308], ["W", "4a", 0.051, 0.7287, 0.819], ["O", "4a", 0.0011, 0.2928, 0.8162], ["O", "4a", 0.0227, 0.5576, 0.7701], ["O", "4a", 0.0256, 0.2033, 0.081], ["O", "4a", 0.0286, 0.9433, 0.0704], ["O", "4a", 0.0496, 0.5451, 0.2069], ["O", "4a", 0.0986, 0.9474, 0.4814], ["O", "4a", 0.1514, 0.2485, 0.6107], ["O", "4a", 0.1746, 0.6571, 0.9351], ["O", "4a", 0.1747, 0.3042, 0.2485], ["O", "4a", 0.1768, 0.8821, 0.8505], ["O", "4a", 0.1788, 0.8518, 0.2943], ["O", "4a", 0.2509, 0.5897, 0.5556]], "relaxed_in": "r²SCAN", "starting_structure": "a calculated one from the Materials Project", "slab": {"atoms": 144, "thickness_A": 20.8, "surface_cell": {"a": 7.52, "b": 12.81, "gamma": 90.0}}}, "values": {"mean_surface_energy_J_per_m2": null, "ionisation_energy_eV": null, "electron_affinity_eV": null}, "ground_state": {"method": "r²SCAN", "program": "dft", "energy_above_hull_meV_per_atom": 7, "magnetic_order": "none"}, "notes_on_the_results": {"notes": ["As cut, the slab has an electric field inside, from a polar cut or from charge that passes between its sides, and it wasn't relaxed. Another termination of this face needn't have one. Such a field tilts a slab's levels, and makes its energy depend on its thickness. So its figures are unreliable, and none is given as a value.", "The remaining notes are on the crystal's structure and ground state.", "The crystal lies 7 meV per atom above another structure of this formula, one from the Materials Project in space group P2_12_12_1 too but with its atoms arranged differently."], "on_the_method": {"known_error": "None applies, since it gives no value."}}, "run_times": {"this_property": ["The learned potential PET-OMat, first guess at the structure, which DFT may not use (72 atoms): 13 s on 4 vCPUs (AMD EPYC).", "The learned potential PET-OMat, screening and relaxations of candidate slabs, 5 runs: from 10 s (at most 128 atoms) to 15 min (at most 200 atoms, 6 faces) on 16 vCPUs, summing to 30 min.", "r²SCAN relaxation in a fixed cell (72 atoms, 6 k-points, cell with vacuum, 7 steps): 5.3 min on 4 vCPUs (Intel Xeon Platinum 8259CL).", "r²SCAN relaxation in a fixed cell, 5 runs (cell with vacuum): from 1.8 min (72 atoms, 6 k-points, 7 steps) to 3.9 min (144 atoms, 4 k-points, 10 steps) on 16 vCPUs, summing to 15 min.", "r²SCAN single point, 14 runs: from 13 s (72 atoms, 12 k-points) to 5.9 min (144 atoms, 6 k-points, cell with vacuum) on 16 vCPUs, summing to 29 min.", "r²SCAN single point, 2 runs (144 atoms, 40 k-points, cell with vacuum): 5.9 to 13 min each on 32 vCPUs.", "r²SCAN single point with band energies, 5 runs: from 18 s (72 atoms, 8 k-points, bands at 1 k-point) to 10 min (216 atoms, 4 k-points, bands at 12 k-points, cell with vacuum) on 16 vCPUs (Intel Xeon), summing to 23 min.", "HSE06 single point with band energies (72 atoms, 4 k-points, bands at 5 k-points): 2.7 min on 32 vCPUs (Intel Xeon).", "HSE06 single point, 2 runs (cell with vacuum): 70 s (72 atoms, 4 k-points) and 4.5 min (144 atoms, 2 k-points) on 16 vCPUs.", "Together these used 39 vCPU-hours.", "These runs were for 5 cuts of its faces together."]}}